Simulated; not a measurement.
{"formula": "AgBi2SbS5", "space_group": "Cmc2_1", "property": "Mössbauer parameters", "of": {"nucleus": "121Sb"}, "method": {"name": "r²SCAN+rVV10", "program": "dft", "known_error": "In our tests its isomer shifts missed 16 measured ones by 0.5 mm/s on average, and its quadrupole couplings missed 83 measured ones of various elements, three of them Sb's, by 10% in the median."}, "notes": ["The parameters are for atoms at rest. Velocities are for the γ ray of 37.13 keV. The coupling is eQVzz, for the ground level's tabulated quadrupole moment Q of −543 mb (Stone, IAEA, INDC(NDS)-0833, 2021).", "The isomer shift is against InSb, from the density at the nucleus by a straight line that is fitted to the measured shifts of 16 sites. In our tests that line put InSb itself at +0.47 mm/s, and not at zero. How well it ranks similar crystals hasn't been tested.", "Spin–orbit coupling is left out, which can move the gradients at and beside Bi and Sb. In our tests it moved some heavy elements' by next to nothing, and Bi's in Bi₂Se₃ by over half.", "The remaining notes are on the crystal's structure and ground state.", "The ground state's two gaps alone don't show whether spin–orbit coupling has inverted the bands.", "r²SCAN+rVV10 puts Cu's and Ag's filled d levels too high, so such a compound's gap is typically 0.6 to 1.1 eV too narrow, and can close.", "With spin–orbit coupling a gap in r²SCAN+rVV10 is usually too narrow, unless the bands are inverted, so it needn't be nearer the real one than the gap without."], "structure": {"cell": {"a": 3.932, "b": 16.979, "c": 13.189}, "sites": [["Ag", "4a", 0, 0.0642, 0], ["Bi", "4a", 0, 0.3752, 0.1962], ["Bi", "4a", 0, 0.4153, 0.7916], ["Sb", "4a", 0, 0.2661, 0.4439], ["S", "4a", 0, 0.0107, 0.1734], ["S", "4a", 0, 0.1205, 0.4424], ["S", "4a", 0, 0.2171, 0.7664], ["S", "4a", 0, 0.2208, 0.0675], ["S", "4a", 0, 0.4478, 0.3785]], "relaxed_in": "r²SCAN+rVV10", "starting_structure": "a calculated one from the Alexandria database"}, "values": {"sites": {"Sb": {"isomer_shift_mm_per_s": -6.01, "quadrupole_coupling_mm_per_s": 6.74, "Vzz_1e21_V_per_m2": -15.4, "asymmetry": 0.16, "Vzz_axis": "at 35° to its shortest bond (to S)"}}}, "ground_state": {"method": "r²SCAN+rVV10", "program": "dft", "energy_above_hull_meV_per_atom": 51, "magnetic_order": "none"}, "notes_on_the_results": {"notes": ["By Löwdin's projections, Sb's valence shell holds 1.86 s and 2.42 p electrons, of which the p orbital along the axis of Vzz holds 0.89 electrons, and the two across it 0.77 each on average. These counts move charge from anions to cations, so they compare only between sites with like neighbours, and to about 0.03 electron. In our tests an imbalance of under 0.2 electron followed the gradient poorly. In a few test crystals an s electron was worth about −19 mm/s of shift, and a p electron +1."]}, "run_times": {"this_property": ["r²SCAN+rVV10 single point with electric field gradients (18 atoms, 120 k-points): 20 s on 16 vCPUs (AMD EPYC).", "r²SCAN+rVV10 single point (18 atoms, 120 k-points): 24 s on 16 vCPUs (AMD EPYC).", "Together these used 12 vCPU-minutes."]}}